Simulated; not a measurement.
{"formula": "Ag2SbTe3", "space_group": "Immm", "property": "Mössbauer parameters", "of": {"nucleus": "121Sb"}, "method": {"name": "r²SCAN+rVV10", "program": "dft", "known_error": "In our tests its isomer shifts missed 16 measured ones by 0.5 mm/s on average, and its quadrupole couplings missed 83 measured ones of various elements, three of them Sb's, by 10% in the median."}, "notes": ["The parameters are for atoms at rest. Velocities are for the γ ray of 37.13 keV. The coupling is eQVzz, for the ground level's tabulated quadrupole moment Q of −543 mb (Stone, IAEA, INDC(NDS)-0833, 2021).", "The isomer shift is against InSb, from the density at the nucleus by a straight line that is fitted to the measured shifts of 16 sites. In our tests that line put InSb itself at +0.47 mm/s, and not at zero. How well it ranks similar crystals hasn't been tested.", "Spin–orbit coupling is left out, which can move the gradients at and beside Sb and Te. In our tests it moved some heavy elements' by next to nothing, and Bi's in Bi₂Se₃ by over half."], "structure": {"cell": {"a": 4.224, "b": 5.944, "c": 12.628}, "sites": [["Ag", "4i", 0, 0, 0.3387], ["Sb", "2a", 0, 0, 0], ["Te", "2d", 0.5, 0, 0.5], ["Te", "4j", 0.5, 0, 0.1728]], "relaxed_in": "r²SCAN+rVV10", "starting_structure": "a calculated one from the Alexandria database"}, "values": {"sites": {"Sb": {"isomer_shift_mm_per_s": -4.26, "quadrupole_coupling_mm_per_s": 2.44, "Vzz_1e21_V_per_m2": -5.57, "asymmetry": 0.11, "Vzz_axis": "along b (towards a neighbouring Te)"}}}, "ground_state": {"method": "r²SCAN+rVV10", "program": "dft", "energy_above_hull_meV_per_atom": 22, "magnetic_order": "none"}, "notes_on_the_results": {"notes": ["By Löwdin's projections, Sb's valence shell holds 1.84 s and 2.84 p electrons, of which the p orbital along the axis of Vzz holds 0.97 electrons, and the two across it 0.94 each on average. These counts move charge from anions to cations, so they compare only between sites with like neighbours, and to about 0.03 electron. In our tests an imbalance of under 0.2 electron followed the gradient poorly. In a few test crystals an s electron was worth about −19 mm/s of shift, and a p electron +1."]}, "run_times": {"this_property": ["r²SCAN+rVV10 single point with electric field gradients, 2 runs (6 atoms): 11 s (1,125 k-points) and 21 s (2,560 k-points) on 16 vCPUs (AMD EPYC).", "r²SCAN+rVV10 single point (6 atoms, 540 k-points): 27 s on 4 vCPUs (AMD EPYC).", "Together these used 10 vCPU-minutes."]}}